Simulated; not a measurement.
{"formula": "HgSb4S8", "space_group": "C2/c", "property": "the gap, split-off energies, and Rashba and valley splittings of an insulator", "method": {"name": "a study of the band edges with spin–orbit coupling, starting from the crystal as relaxed in r²SCAN+rVV10", "program": "dft", "settings": {"functional": "r2SCAN"}, "run_in": "r²SCAN with spin–orbit coupling", "as_run": ["The DFT code calculated the crystal again in r²SCAN with spin–orbit coupling, self-consistently and with no atom moved."], "in_general": "The DFT code finds the band edges self-consistently with spin–orbit coupling, on the ground state's structure. A Rashba or other linear coefficient is half the slope at which the spins' branches part, from where time reversal joins them. In r²SCAN, split-off energies lie typically 5% under the measurements in Carrier and Wei (arXiv:cond-mat/0403409). One giant Rashba splitting matches Sakano's photoemission (arXiv:1205.3005). The gaps are too narrow. The DFT code gives the levels and spins. Our own scripts take their differences and slopes, and take the crystal field out of a split-off energy by Hopfield's model."}, "notes": ["The DFT code calculated the crystal again in r²SCAN with spin–orbit coupling, self-consistently and with no atom moved.", "The crystal has an inversion, which with time reversal keeps every level twofold, so no band's spins are split."], "structure": {"cell": {"a": 21.714, "b": 3.926, "c": 30.305, "beta": 104.1}, "sites": [["Hg", "4a", 0, 0, 0], ["Hg", "4e", 0, 0.5022, 0.25], ["Sb", "8f", 0.0745, 0.0202, 0.8693], ["Sb", "8f", 0.0746, 0.4828, 0.1193], ["Sb", "8f", 0.2142, 0.4727, 0.0423], ["Sb", "8f", 0.2142, 0.0449, 0.7921], ["S", "8f", 0.0387, 0.0023, 0.672], ["S", "8f", 0.0387, 0.4982, 0.4221], ["S", "8f", 0.0924, -0.0022, 0.5596], ["S", "8f", 0.0923, 0.4999, 0.3096], ["S", "8f", 0.1822, 0.4846, 0.2286], ["S", "8f", 0.1823, 0.0059, 0.9787], ["S", "8f", 0.2225, 0.0103, 0.6486], ["S", "8f", 0.2224, 0.4933, 0.8986]], "relaxed_in": "r²SCAN+rVV10", "starting_structure": "a measured one from the Crystallography Open Database"}, "values": {"band_gap_with_spin–orbit_coupling_in_r²SCAN_in_eV": 1.3, "split-off_energy_of_the_valence_edge_in_r²SCAN_in_eV": null, "spin_splitting_at_the_valence_edge_in_r²SCAN_in_meV": 0, "linear_coefficient_of_the_valence_edge's_spin_splitting_in_r²SCAN_in_eV_Å": 0, "share_of_Rashba's_pattern_in_the_valence_edge's_spins_in_r²SCAN_in_%": 0, "share_of_the_valence_edge's_spins_on_one_axis_in_r²SCAN_in_%": null, "overall_share_of_the_valence_edge's_spins_on_one_axis_in_r²SCAN_in_%": null, "split-off_energy_of_the_conduction_edge_in_r²SCAN_in_eV": null, "spin_splitting_at_the_conduction_edge_in_r²SCAN_in_meV": 0, "linear_coefficient_of_the_conduction_edge's_spin_splitting_in_r²SCAN_in_eV_Å": 0, "share_of_Rashba's_pattern_in_the_conduction_edge's_spins_in_r²SCAN_in_%": 0, "share_of_the_conduction_edge's_spins_on_one_axis_in_r²SCAN_in_%": null, "overall_share_of_the_conduction_edge's_spins_on_one_axis_in_r²SCAN_in_%": null, "valley_splitting_of_the_valence_edge_in_r²SCAN_in_meV": 0}, "notes_on_the_results": {"notes": ["Band gap with the coupling: 1.30 eV, indirect, from a point near k = (0, 0.22, 0) to a point near k = (0.42, 0, −0.33), against 1.32 eV without it. Here k is in the reciprocal axes of the conventional cell.", "Without the coupling, neither edge is a threefold level that lies clear of the other bands, so no split-off energy is given."]}, "run_times": {"this_calculation": ["r²SCAN single point, 2 runs (52 atoms): 11 s (12 k-points) and 19 s (40 k-points) on 16 vCPUs (AMD EPYC).", "r²SCAN single point with band energies, 5 runs (52 atoms, 12 k-points): from 14 s (bands at 10 k-points) to 54 s (bands at 55 k-points) on 16 vCPUs (AMD EPYC), summing to 3.1 min.", "r²SCAN+SOC single point with band energies (52 atoms, 12 k-points, with a search for the band edges over many further k-points): 74 s on 16 vCPUs (AMD EPYC).", "Together these used 78 vCPU-minutes."]}}